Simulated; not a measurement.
{"material": "Cr on GaAs(001)", "family": "semiconductors under one contact", "design": {"semiconductor": "GaAs", "face": "(001)", "contact": "Cr"}, "name": "Cr on GaAs(001)", "semiconductor": "GaAs", "semiconductor_face": "(001)", "contact": "Cr", "contact_structure": "bcc", "contact_space_group": "Im-3m", "spin": "none, so any magnetic order is left out", "terminating_element": null, "segregated_element": null, "method": "Periodic cells of alternating semiconductor and contact, each with two interfaces and its own orientation of the contact, which takes the strain. The learned potential PET-MAD chose each cell's endings and arrangement. Our DFT code then relaxed all but the semiconductor's middle in r²SCAN (PAW, 480 eV). A barrier joins r²SCAN's Fermi level to the bulk's HSE06 band edges through the electrostatic potential in that middle, with spin–orbit coupling in the valence edge. It and the interface energy are means of the cell's two interfaces. The interface energy is against the bulk semiconductor and the strained contact, whose strain energy is the learned potential's, at the chemical potentials given, which are in the middle of any range that is left free, and against the pure element for any added atoms. That with no reservoir has each cell at the potentials that favour it least, of those that the two crystals allow. A relaxation has settled once its forces are under 0.12 eV/Å and the next step promises under 0.03 eV, or once they are under 0.35 eV/Å and two steps have gained under 0.03 eV.", "check_against_measurements": {"summary": "The calculated electron barriers were compared with 84 published values, for cleanly laid metals and a few silicides on 16 semiconductors, and their difference between two semiconductors under one contact was 0.42 eV off (root mean square), or 0.38 eV without two partly finished cases. Diamond, SiC, GaN and ZnO were then set aside, as their barriers had been 0.6 to 1.2 eV off in separate checks of changing the contact, and on the other eleven it was 0.30 eV off, against 0.58 eV for predicting none, with barriers that were 0.16 eV too low on average, and nearly 0.4 eV on ZnS, ZnTe and CdTe. The difference between two contacts on one III–V crystal was worse than predicting none, and so was that between two nitrides or other such compounds on Si or Ge. On Ge, counting a later comparison, six of the seven contacts that were calculated under 0.35 eV measure 0.49 to 0.60. The ordered alloys, InAs, GaSb, AlSb, AlP, BP, BAs, BeTe, CdSe, the polar faces of CdS, compound contacts on any of these but Si and Ge, hole barriers, interface energies and the effect of changing the face are unchecked.", "properties": {"electron barrier": {"bar": "missed, with an error in a change of 0.42 eV, against a bar of 0.40 and 1.50 for predicting no change, once two partly finished cases are counted", "least_change_taken_as_resolved": "0.45 eV"}}, "failed": {"a barrier's change between two contacts on one III–V crystal": "an error in a change of 0.22 eV, against a bar of 0.40 and 0.17 for predicting no change", "a barrier's change between two nitrides or other such compounds on Si or Ge": "an error in a change of 0.36 eV, against a bar of 0.40 and 0.26 for predicting no change"}}, "notes": ["arsenic's chemical potential is against its layers as r²SCAN relaxed them, which lie much further apart than in grey arsenic", "every interface is clean and at 0 K; the search lets the outer 3 to 4 Å of each crystal mix, which for a reactive metal can take up most or all of the contact, as that may be only 11 Å thick", "the search is short and can miss the lowest arrangement, and the barriers have no image lowering or band bending", "the k-mesh is shifted to leave out the zone's centre, so states at a band's very edge aren't sampled; a negative barrier means that the Fermi level lies in the band, and its size is rough", "VASP supplied the band edges' small steps from the k-mesh to the true extrema, and the spin–orbit shift"], "caution": "Some of these results are doubtful; see the notes after them.", "electron_barrier_eV": 0.64, "hole_barrier_eV": 0.58, "hse06_band_gap_eV": 1.23, "interface_energy_J_per_m2": 1.63, "interface_energy_with_no_reservoir_J_per_m2": 1.85, "values_are": "means over the cells", "cells_without_a_result": 0, "barrier_standard_error_eV": 0.1, "barrier_standard_error_is": "from the 0.14 eV by which such a contact's cells usually scatter", "chemical_potentials_against_the_elements_eV": {"Ga": -0.45, "As": -0.45, "Cr": 0.0}, "cells": [{"contact_face": "(100)", "contact_strains_percent": [0.2, 0.2], "area_angstrom2": 64.3, "formula": "As36Cr73Ga32", "electron_barrier_eV": 0.59, "hole_barrier_eV": 0.64, "interface_energy_J_per_m2": 1.54, "rough_electron_barriers_at_the_semiconductors_upper_and_lower_faces_from_the_field_in_its_middle_eV": [0.77, 0.41], "k_mesh": [4, 4, 1], "largest_force_eV_per_angstrom": 0.089, "relaxation_settled": true, "thickest_mixed_layer_angstrom": 1.3, "contact_atoms": 73, "contact_atoms_over_3.6_angstrom_from_the_semiconductors": 41, "structure_from_the_learned_potential": {"lattice_angstrom": [[8.019, 0.0, 0.0], [0.0, 8.019, 0.0], [3.996, 0.115, 36.494]], "species": ["Cr", "Cr", "Cr", "Cr", "Cr", "Cr", "Cr", "Cr", "Cr", "Cr", "Cr", "Cr", "Cr", "Cr", "Cr", "Cr", "Cr", "Cr", "Cr", "Cr", "Cr", "Cr", "Cr", "Cr", "Cr", "As", "As", "As", "As", "Ga", "Ga", "Ga", "Ga", "As", "As", "As", "As", "Ga", "Ga", "Ga", "Ga", "As", "As", "As", "As", "Ga", "Ga", "Ga", "Ga", "As", "As", "As", "As", "Ga", "Ga", "Ga", "Ga", "As", "As", "As", "As", "Ga", "Ga", "Ga", "Ga", "As", "As", "As", "As", "Ga", "Ga", "Ga", "Ga", "As", "As", "As", "As", "Ga", "Ga", "Ga", "Ga", "As", "As", "As", "As", "Ga", "Ga", "Ga", "Ga", "As", "As", "Cr", "Cr", "As", "As", "Cr", "Cr", "Cr", "Cr", "Cr", "Cr", "Cr", "Cr", "Cr", "Cr", "Cr", "Cr", "Cr", "Cr", "Cr", "Cr", "Cr", "Cr", "Cr", "Cr", "Cr", "Cr", "Cr", "Cr", "Cr", "Cr", "Cr", "Cr", "Cr", "Cr", "Cr", "Cr", "Cr", "Cr", "Cr", "Cr", "Cr", "Cr", "Cr", "Cr", "Cr", "Cr", "Cr", "Cr", "Cr", "Cr"], "cartesian_positions_angstrom": [[6.021, 2.124, -15.542], [4.008, 4.136, -15.541], [0.013, 4.136, -15.541], [6.02, 6.148, -15.535], [2.01, 2.125, -15.522], [2.01, 6.143, -15.52], [0.013, 0.125, -15.514], [4.008, 0.126, -15.514], [6.02, 4.142, -14.142], [4.009, 6.149, -14.07], [0.012, 6.149, -14.069], [4.006, 2.118, -14.06], [0.015, 2.117, -14.063], [6.02, 0.124, -14.057], [2.01, 4.138, -14.052], [2.01, 0.114, -13.975], [4.048, 4.149, -12.795], [7.993, 4.15, -12.796], [6.019, 2.186, -12.787], [6.019, 6.123, -12.741], [4.024, 0.09, -12.708], [2.007, 2.147, -12.708], [8.014, 0.091, -12.708], [2.009, 6.089, -12.679], [6.019, 4.061, -11.31], [4.044, 2.22, -11.293], [7.991, 2.222, -11.292], [4.056, 6.026, -11.225], [7.98, 6.028, -11.228], [6.021, 0.267, -11.082], [2.007, 2.084, -9.854], [2.007, 6.047, -9.798], [6.009, 5.844, -9.362], [6.015, 3.588, -8.601], [6.015, 0.072, -8.556], [2.006, 0.065, -8.489], [2.004, 4.043, -8.433], [4.076, 3.995, -7.112], [7.951, 3.996, -7.111], [4.013, 0.025, -7.084], [-0.003, 0.025, -7.087], [4.027, 6.012, -5.698], [4.015, 2.013, -5.664], [8.004, 6.014, -5.698], [8.015, 2.013, -5.665], [6.015, 2.005, -4.253], [6.015, 6.015, -4.253], [2.005, 2.005, -4.253], [2.005, 6.015, -4.253], [6.015, 4.01, -2.835], [6.015, 0.0, -2.835], [2.005, 4.01, -2.835], [2.005, 0.0, -2.835], [0.0, 0.0, -1.418], [0.0, 4.01, -1.418], [4.01, 0.0, -1.418], [4.01, 4.01, -1.418], [0.0, 2.005, 0.0], [0.0, 6.015, 0.0], [4.01, 2.005, 0.0], [4.01, 6.015, 0.0], [2.005, 6.015, 1.418], [2.005, 2.005, 1.418], [6.015, 6.015, 1.418], [6.015, 2.005, 1.418], [2.005, 0.0, 2.835], [2.005, 4.01, 2.835], [6.015, 0.0, 2.835], [6.015, 4.01, 2.835], [4.01, 4.01, 4.253], [4.01, 0.0, 4.253], [8.019, 4.01, 4.253], [8.019, 0.0, 4.253], [4.009, 6.034, 5.658], [4.009, 1.98, 5.689], [8.018, 6.035, 5.659], [8.019, 1.98, 5.689], [2.004, 6.001, 7.07], [6.014, 6.001, 7.07], [2.005, 1.947, 7.121], [6.014, 1.947, 7.122], [2.002, 4.0, 8.435], [6.012, 4.0, 8.435], [2.004, 7.958, 8.62], [6.014, 7.958, 8.62], [-0.003, 4.467, 9.765], [4.005, 4.467, 9.766], [-0.002, 7.008, 10.016], [4.007, 7.007, 10.016], [-0.002, 2.203, 11.036], [4.008, 2.203, 11.036], [1.999, 0.376, 11.11], [6.008, 0.377, 11.11], [2.001, 6.251, 12.323], [6.011, 6.251, 12.324], [0.0, 0.124, 12.46], [4.01, 0.124, 12.46], [4.003, 4.286, 12.521], [8.012, 4.286, 12.521], [6.012, 2.152, 12.54], [2.002, 2.152, 12.54], [8.017, 2.276, 13.797], [4.007, 2.276, 13.796], [2.004, 4.232, 13.834], [6.013, 4.232, 13.837], [4.008, 6.25, 13.928], [2.003, 0.262, 13.928], [-0.002, 6.25, 13.928], [6.012, 0.263, 13.93], [6.01, 6.252, 15.282], [8.015, 0.232, 15.292], [2.001, 6.252, 15.281], [4.005, 0.232, 15.291], [6.01, 2.254, 15.295], [2.0, 2.254, 15.295], [4.005, 4.258, 15.323], [8.015, 4.258, 15.323], [4.005, 6.252, 16.735], [1.999, 4.249, 16.697], [4.005, 2.249, 16.693], [1.999, 0.239, 16.741], [8.014, 6.252, 16.735], [6.009, 4.249, 16.703], [8.014, 2.249, 16.693], [6.009, 0.239, 16.748], [4.004, 0.239, 18.136], [1.999, 6.257, 18.124], [4.004, 4.251, 18.14], [1.999, 2.242, 18.13], [8.013, 0.239, 18.136], [6.009, 6.257, 18.126], [8.013, 4.251, 18.14], [6.009, 2.243, 18.133], [4.006, 2.241, 19.568], [1.998, 0.242, 19.583], [4.006, 6.258, 19.578], [1.998, 4.248, 19.544], [8.009, 2.241, 19.569], [6.008, 0.242, 19.606], [8.01, 6.258, 19.578], [6.008, 4.248, 19.57]]}, "structure_relaxed_in_r2scan": {"lattice_angstrom": [[8.019, 0.0, 0.0], [0.0, 8.019, 0.0], [4.003, 0.105, 36.441]], "species": ["Cr", "Cr", "Cr", "Cr", "Cr", "Cr", "Cr", "Cr", "Cr", "Cr", "Cr", "Cr", "Cr", "Cr", "Cr", "Cr", "Cr", "Cr", "Cr", "Cr", "Cr", "Cr", "Cr", "Cr", "Cr", "As", "As", "As", "As", "Ga", "Ga", "Ga", "Ga", "As", "As", "As", "As", "Ga", "Ga", "Ga", "Ga", "As", "As", "As", "As", "Ga", "Ga", "Ga", "Ga", "As", "As", "As", "As", "Ga", "Ga", "Ga", "Ga", "As", "As", "As", "As", "Ga", "Ga", "Ga", "Ga", "As", "As", "As", "As", "Ga", "Ga", "Ga", "Ga", "As", "As", "As", "As", "Ga", "Ga", "Ga", "Ga", "As", "As", "As", "As", "Ga", "Ga", "Ga", "Ga", "As", "As", "Cr", "Cr", "As", "As", "Cr", "Cr", "Cr", "Cr", "Cr", "Cr", "Cr", "Cr", "Cr", "Cr", "Cr", "Cr", "Cr", "Cr", "Cr", "Cr", "Cr", "Cr", "Cr", "Cr", "Cr", "Cr", "Cr", "Cr", "Cr", "Cr", "Cr", "Cr", "Cr", "Cr", "Cr", "Cr", "Cr", "Cr", "Cr", "Cr", "Cr", "Cr", "Cr", "Cr", "Cr", "Cr", "Cr", "Cr", "Cr", "Cr"], "cartesian_positions_angstrom": [[6.02, 2.126, -15.523], [4.002, 4.131, -15.512], [0.018, 4.131, -15.512], [6.019, 6.142, -15.523], [2.01, 2.123, -15.498], [2.01, 6.145, -15.514], [0.01, 0.132, -15.512], [4.009, 0.132, -15.512], [6.019, 4.154, -14.124], [3.996, 6.154, -14.047], [0.024, 6.154, -14.046], [4.012, 2.116, -14.053], [0.008, 2.116, -14.054], [6.019, 0.118, -14.054], [2.01, 4.133, -14.046], [2.01, 0.124, -14.003], [4.126, 4.149, -12.784], [7.913, 4.149, -12.784], [6.019, 2.197, -12.804], [6.019, 6.107, -12.762], [4.017, 0.11, -12.722], [2.009, 2.157, -12.702], [8.022, 0.111, -12.721], [2.009, 6.096, -12.719], [6.019, 4.082, -11.257], [4.045, 2.238, -11.278], [7.993, 2.238, -11.278], [4.06, 6.022, -11.203], [7.976, 6.022, -11.203], [6.019, 0.24, -11.176], [2.009, 2.056, -9.885], [2.008, 6.038, -9.814], [6.014, 5.841, -9.309], [6.017, 3.574, -8.556], [6.016, 0.111, -8.609], [2.007, 0.052, -8.491], [2.007, 4.025, -8.445], [4.071, 4.006, -7.101], [7.962, 4.006, -7.101], [4.028, 0.024, -7.106], [-0.015, 0.024, -7.106], [4.022, 6.023, -5.692], [4.013, 2.012, -5.665], [8.007, 6.024, -5.692], [8.017, 2.012, -5.665], [6.015, 2.005, -4.253], [6.015, 6.015, -4.253], [2.005, 2.005, -4.253], [2.005, 6.015, -4.253], [6.015, 4.01, -2.835], [6.015, 0.0, -2.835], [2.005, 4.01, -2.835], [2.005, 0.0, -2.835], [0.0, 0.0, -1.418], [0.0, 4.01, -1.418], [4.01, 0.0, -1.418], [4.01, 4.01, -1.418], [0.0, 2.005, 0.0], [0.0, 6.015, 0.0], [4.01, 2.005, 0.0], [4.01, 6.015, 0.0], [2.005, 6.015, 1.418], [2.005, 2.005, 1.418], [6.015, 6.015, 1.418], [6.015, 2.005, 1.418], [2.005, 0.0, 2.835], [2.005, 4.01, 2.835], [6.015, 0.0, 2.835], [6.015, 4.01, 2.835], [4.01, 4.01, 4.253], [4.01, 0.0, 4.253], [8.019, 4.01, 4.253], [8.019, 0.0, 4.253], [4.009, 6.032, 5.658], [4.01, 1.986, 5.684], [8.019, 6.032, 5.658], [8.02, 1.986, 5.684], [2.004, 5.988, 7.074], [6.014, 5.989, 7.075], [2.005, 1.964, 7.119], [6.015, 1.965, 7.118], [2.004, 3.995, 8.46], [6.014, 3.995, 8.46], [2.004, 7.977, 8.601], [6.014, 7.978, 8.601], [-0.001, 4.543, 9.789], [4.009, 4.543, 9.789], [-0.002, 7.041, 9.999], [4.009, 7.041, 9.999], [-0.002, 2.241, 11.104], [4.009, 2.241, 11.104], [2.004, 0.393, 11.113], [6.013, 0.395, 11.114], [2.003, 6.252, 12.398], [6.013, 6.252, 12.401], [-0.0, 0.109, 12.426], [4.007, 0.109, 12.426], [4.008, 4.232, 12.553], [8.017, 4.231, 12.552], [6.013, 2.174, 12.556], [2.003, 2.172, 12.556], [8.018, 2.238, 13.837], [4.008, 2.238, 13.837], [2.003, 4.229, 13.883], [6.013, 4.228, 13.887], [4.008, 6.257, 13.939], [2.003, 0.272, 13.937], [-0.001, 6.257, 13.939], [6.013, 0.272, 13.94], [6.013, 6.241, 15.273], [8.018, 0.237, 15.293], [2.003, 6.239, 15.273], [4.007, 0.237, 15.293], [6.013, 2.232, 15.309], [2.003, 2.234, 15.306], [4.009, 4.228, 15.339], [8.017, 4.228, 15.339], [4.009, 6.246, 16.739], [2.003, 4.247, 16.704], [4.008, 2.244, 16.691], [2.003, 0.231, 16.75], [8.017, 6.246, 16.739], [6.013, 4.244, 16.713], [8.018, 2.244, 16.692], [6.013, 0.232, 16.755], [4.011, 0.226, 18.116], [2.003, 6.249, 18.095], [4.004, 4.242, 18.13], [2.003, 2.23, 18.113], [8.015, 0.226, 18.116], [6.013, 6.245, 18.098], [8.021, 4.242, 18.13], [6.013, 2.234, 18.121], [4.013, 2.236, 19.55], [2.003, 0.236, 19.569], [4.01, 6.251, 19.564], [2.003, 4.244, 19.528], [8.013, 2.236, 19.55], [6.013, 0.232, 19.584], [8.015, 6.25, 19.563], [6.013, 4.244, 19.557]]}}, {"contact_face": "(100)", "contact_strains_percent": [0.2, 0.2], "area_angstrom2": 80.4, "formula": "As46Cr80Ga41", "electron_barrier_eV": 0.69, "hole_barrier_eV": 0.53, "interface_energy_J_per_m2": 1.72, "k_mesh": [4, 4, 1], "largest_force_eV_per_angstrom": 0.07, "relaxation_settled": true, "thickest_mixed_layer_angstrom": 0.1, "contact_atoms": 80, "contact_atoms_over_3.6_angstrom_from_the_semiconductors": 40, "structure_from_the_learned_potential": {"lattice_angstrom": [[4.01, 8.019, 0.0], [-8.019, 4.01, 0.0], [3.752, 2.639, 35.742]], "species": ["Cr", "Cr", "Cr", "Cr", "Cr", "Cr", "Cr", "Cr", "Cr", "Cr", "Cr", "Cr", "Cr", "Cr", "Cr", "Cr", "Cr", "Cr", "Cr", "Cr", "Cr", "Cr", "Cr", "Cr", "Cr", "As", "As", "As", "As", "Ga", "As", "Ga", "Ga", "Ga", "Ga", "Ga", "As", "As", "As", "As", "As", "Ga", "Ga", "Ga", "Ga", "Ga", "As", "As", "As", "As", "As", "Ga", "Ga", "Ga", "Ga", "Ga", "As", "As", "As", "As", "As", "Ga", "Ga", "Ga", "Ga", "Ga", "As", "As", "As", "As", "As", "Ga", "Ga", "Ga", "Ga", "Ga", "As", "As", "As", "As", "As", "Ga", "Ga", "Ga", "Ga", "Ga", "As", "As", "As", "As", "As", "Ga", "Ga", "Ga", "Ga", "Ga", "As", "As", "As", "As", "As", "Ga", "Ga", "Ga", "Ga", "Ga", "As", "As", "As", "As", "As", "As", "Cr", "Cr", "Cr", "Cr", "Cr", "Cr", "Cr", "Cr", "Cr", "Cr", "Cr", "Cr", "Cr", "Cr", "Cr", "Cr", "Cr", "Cr", "Cr", "Cr", "Cr", "Cr", "Cr", "Cr", "Cr", "Cr", "Cr", "Cr", "Cr", "Cr", "Cr", "Cr", "Cr", "Cr", "Cr", "Cr", "Cr", "Cr", "Cr", "Cr", "Cr", "Cr", "Cr", "Cr", "Cr", "Cr", "Cr", "Cr", "Cr", "Cr", "Cr", "Cr", "Cr", "Cr", "Cr"], "cartesian_positions_angstrom": [[2.396, 6.811, -15.065], [-6.41, 5.177, -15.058], [-6.017, 8.0, -15.036], [-2.812, 10.396, -15.045], [-1.203, 1.595, -15.036], [-0.003, 10.006, -14.966], [-0.43, 7.18, -14.931], [-3.583, 4.816, -14.93], [-3.18, 7.589, -14.922], [-0.832, 4.408, -14.916], [-5.29, 3.515, -13.637], [0.476, 2.702, -13.628], [-4.488, 9.289, -13.635], [1.278, 8.477, -13.625], [-2.418, 3.25, -13.572], [-4.011, 12.009, -13.614], [0.781, 5.534, -13.589], [-4.795, 6.463, -13.591], [-1.597, 8.744, -13.577], [-2.006, 5.999, -12.918], [2.353, 6.755, -12.342], [-6.37, 5.237, -12.339], [-2.726, 10.329, -12.284], [-1.29, 1.668, -12.28], [-6.014, 7.996, -12.156], [-3.924, 4.754, -12.035], [-0.602, 4.107, -11.977], [-0.089, 7.244, -12.026], [-3.413, 7.888, -11.974], [-0.004, 10.014, -11.803], [-4.014, 12.01, -11.064], [-2.004, 6.009, -10.242], [-6.03, 5.947, -9.994], [2.029, 6.067, -9.989], [-2.098, 1.942, -9.905], [-1.918, 10.066, -9.908], [-2.044, 4.053, -8.615], [-6.011, 8.011, -8.608], [-1.962, 7.962, -8.612], [-5.94, 4.026, -8.421], [1.936, 7.989, -8.415], [-0.033, 4.013, -7.168], [-3.973, 8.007, -7.164], [-3.96, 4.041, -7.044], [-8.016, 4.005, -7.072], [-0.048, 7.982, -7.04], [-4.009, 2.002, -5.668], [-4.001, 6.048, -5.668], [-4.006, 9.997, -5.693], [-0.002, 2.025, -5.695], [-0.008, 5.973, -5.668], [2.005, 6.015, -4.253], [-2.005, 2.005, -4.253], [-2.005, 6.015, -4.253], [-2.005, 10.024, -4.253], [-6.015, 6.015, -4.253], [2.005, 8.019, -2.835], [-2.005, 4.01, -2.835], [-2.005, 8.019, -2.835], [-6.015, 4.01, -2.835], [2.005, 4.01, -2.835], [-4.01, 8.019, -1.418], [4.01, 8.019, -1.418], [0.0, 4.01, -1.418], [0.0, 8.019, -1.418], [-4.01, 4.01, -1.418], [-4.01, 10.024, 0.0], [0.0, 2.005, 0.0], [0.0, 6.015, 0.0], [-4.01, 2.005, 0.0], [-4.01, 6.015, 0.0], [-2.005, 6.015, 1.418], [-2.005, 10.024, 1.418], [-6.015, 6.015, 1.418], [2.005, 6.015, 1.418], [-2.005, 2.005, 1.418], [-2.005, 8.019, 2.835], [-6.015, 4.01, 2.835], [2.005, 4.01, 2.835], [2.005, 8.019, 2.835], [-2.005, 4.01, 2.835], [0.0, 4.01, 4.253], [0.0, 8.019, 4.253], [-4.01, 4.01, 4.253], [-4.01, 8.019, 4.253], [0.0, 0.0, 4.253], [0.023, 6.0, 5.69], [-4.055, 2.02, 5.641], [-4.008, 6.009, 5.702], [-4.059, 10.021, 5.681], [0.06, 2.005, 5.68], [-2.019, 2.021, 6.96], [-2.058, 10.114, 7.059], [-1.976, 6.04, 7.096], [1.989, 5.928, 7.171], [-5.969, 5.972, 7.194], [2.01, 8.058, 8.382], [-1.999, 8.138, 8.443], [-2.008, 3.942, 8.444], [-6.069, 3.978, 8.676], [-5.987, 7.939, 8.732], [0.075, 8.139, 9.87], [-0.115, 3.295, 9.89], [-0.181, 0.528, 9.942], [-3.936, 4.13, 9.983], [-3.853, 8.073, 10.105], [-1.703, 6.416, 10.97], [-3.222, 2.199, 11.964], [2.724, 7.09, 11.97], [-0.122, 4.476, 12.145], [-5.838, 5.608, 12.133], [-2.303, 10.429, 12.214], [-0.49, 1.791, 12.254], [-3.293, 4.989, 12.26], [0.134, 7.548, 12.314], [-5.455, 8.335, 12.357], [-2.777, 7.965, 12.406], [-1.462, 6.223, 13.553], [-7.497, 4.211, 13.579], [-4.67, 3.792, 13.602], [-0.953, 9.007, 13.647], [-4.231, 6.692, 13.658], [-1.833, 3.447, 13.66], [-4.017, 9.466, 13.663], [1.806, 8.665, 13.698], [1.296, 5.837, 13.707], [0.966, 3.001, 13.767], [-5.874, 5.412, 15.028], [-3.434, 2.224, 15.057], [-0.268, 4.632, 15.065], [2.926, 7.053, 15.073], [-3.06, 5.016, 15.05], [-2.262, 10.642, 15.052], [-0.648, 1.819, 15.092], [0.145, 7.428, 15.108], [-2.652, 7.827, 15.095], [-5.49, 8.243, 15.138], [0.936, 3.02, 16.518], [-7.471, 4.221, 16.464], [-3.864, 9.441, 16.475], [-4.267, 6.625, 16.469], [-1.869, 3.42, 16.49], [1.754, 8.636, 16.524], [1.339, 5.836, 16.518], [-4.671, 3.813, 16.45], [-1.056, 9.031, 16.472], [-1.462, 6.228, 16.464], [-0.263, 4.623, 17.922], [-0.662, 1.816, 17.939], [2.947, 7.036, 17.936], [-5.477, 8.242, 17.913], [-3.067, 5.013, 17.886], [-3.464, 2.215, 17.924], [0.146, 7.433, 17.945], [-5.88, 5.42, 17.87], [-2.263, 10.638, 17.891], [-2.656, 7.833, 17.89], [-1.461, 6.218, 19.311], [-1.868, 3.404, 19.35], [1.745, 8.636, 19.438], [1.346, 5.846, 19.361], [-4.27, 6.628, 19.297], [-4.674, 3.816, 19.304], [-1.05, 9.024, 19.336], [0.938, 3.03, 19.328], [-7.489, 4.233, 19.337], [-3.865, 9.442, 19.313]]}, "structure_relaxed_in_r2scan": {"lattice_angstrom": [[4.01, 8.019, 0.0], [-8.019, 4.01, 0.0], [3.742, 2.64, 35.72]], "species": ["Cr", "Cr", "Cr", "Cr", "Cr", "Cr", "Cr", "Cr", "Cr", "Cr", "Cr", "Cr", "Cr", "Cr", "Cr", "Cr", "Cr", "Cr", "Cr", "Cr", "Cr", "Cr", "Cr", "Cr", "Cr", "As", "As", "As", "As", "Ga", "As", "Ga", "Ga", "Ga", "Ga", "Ga", "As", "As", "As", "As", "As", "Ga", "Ga", "Ga", "Ga", "Ga", "As", "As", "As", "As", "As", "Ga", "Ga", "Ga", "Ga", "Ga", "As", "As", "As", "As", "As", "Ga", "Ga", "Ga", "Ga", "Ga", "As", "As", "As", "As", "As", "Ga", "Ga", "Ga", "Ga", "Ga", "As", "As", "As", "As", "As", "Ga", "Ga", "Ga", "Ga", "Ga", "As", "As", "As", "As", "As", "Ga", "Ga", "Ga", "Ga", "Ga", "As", "As", "As", "As", "As", "Ga", "Ga", "Ga", "Ga", "Ga", "As", "As", "As", "As", "As", "As", "Cr", "Cr", "Cr", "Cr", "Cr", "Cr", "Cr", "Cr", "Cr", "Cr", "Cr", "Cr", "Cr", "Cr", "Cr", "Cr", "Cr", "Cr", "Cr", "Cr", "Cr", "Cr", "Cr", "Cr", "Cr", "Cr", "Cr", "Cr", "Cr", "Cr", "Cr", "Cr", "Cr", "Cr", "Cr", "Cr", "Cr", "Cr", "Cr", "Cr", "Cr", "Cr", "Cr", "Cr", "Cr", "Cr", "Cr", "Cr", "Cr", "Cr", "Cr", "Cr", "Cr", "Cr", "Cr"], "cartesian_positions_angstrom": [[2.402, 6.811, -15.056], [-6.408, 5.174, -15.056], [-6.015, 8.0, -15.024], [-2.806, 10.401, -15.044], [-1.203, 1.586, -15.037], [-0.001, 10.004, -14.975], [-0.407, 7.17, -14.961], [-3.603, 4.82, -14.958], [-3.183, 7.604, -14.939], [-0.828, 4.383, -14.938], [-5.284, 3.538, -13.658], [0.491, 2.712, -13.634], [-4.5, 9.276, -13.642], [1.272, 8.452, -13.655], [-2.415, 3.244, -13.58], [-4.01, 12.009, -13.604], [0.785, 5.545, -13.617], [-4.793, 6.446, -13.61], [-1.593, 8.742, -13.581], [-2.004, 5.994, -13.092], [2.341, 6.737, -12.294], [-6.354, 5.252, -12.295], [-2.733, 10.328, -12.279], [-1.279, 1.662, -12.272], [-6.019, 7.996, -12.109], [-3.868, 4.74, -12.087], [-0.585, 4.131, -12.026], [-0.14, 7.247, -12.082], [-3.427, 7.86, -12.02], [0.001, 10.005, -11.887], [-4.009, 12.006, -11.072], [-2.006, 6.015, -10.243], [-6.033, 6.016, -9.971], [2.017, 6.005, -9.966], [-2.114, 1.917, -9.925], [-1.889, 10.102, -9.928], [-2.044, 4.03, -8.611], [-6.016, 8.015, -8.522], [-1.966, 7.996, -8.607], [-5.951, 4.056, -8.423], [1.942, 7.967, -8.418], [-0.06, 4.013, -7.132], [-3.953, 8.012, -7.132], [-3.959, 4.04, -7.048], [-8.019, 4.008, -7.067], [-0.05, 7.988, -7.045], [-4.01, 2.005, -5.664], [-3.997, 6.041, -5.659], [-4.003, 10.006, -5.681], [-0.006, 2.021, -5.681], [-0.013, 5.985, -5.659], [2.005, 6.015, -4.253], [-2.005, 2.005, -4.253], [-2.005, 6.015, -4.253], [-2.005, 10.024, -4.253], [-6.015, 6.015, -4.253], [2.005, 8.019, -2.835], [-2.005, 4.01, -2.835], [-2.005, 8.019, -2.835], [-6.015, 4.01, -2.835], [2.005, 4.01, -2.835], [-4.01, 8.019, -1.418], [4.01, 8.019, -1.418], [0.0, 4.01, -1.418], [0.0, 8.019, -1.418], [-4.01, 4.01, -1.418], [-4.01, 10.024, 0.0], [0.0, 2.005, 0.0], [0.0, 6.015, 0.0], [-4.01, 2.005, 0.0], [-4.01, 6.015, 0.0], [-2.005, 6.015, 1.418], [-2.005, 10.024, 1.418], [-6.015, 6.015, 1.418], [2.005, 6.015, 1.418], [-2.005, 2.005, 1.418], [-2.005, 8.019, 2.835], [-6.015, 4.01, 2.835], [2.005, 4.01, 2.835], [2.005, 8.019, 2.835], [-2.005, 4.01, 2.835], [0.0, 4.01, 4.253], [0.0, 8.019, 4.253], [-4.01, 4.01, 4.253], [-4.01, 8.019, 4.253], [0.0, 0.0, 4.253], [0.027, 6.005, 5.683], [-4.054, 2.02, 5.636], [-4.001, 6.01, 5.683], [-4.047, 10.023, 5.673], [0.045, 2.006, 5.672], [-2.028, 2.0, 6.969], [-2.047, 10.112, 7.06], [-1.977, 6.032, 7.08], [2.002, 5.943, 7.156], [-5.972, 5.993, 7.156], [2.013, 8.047, 8.412], [-2.014, 8.116, 8.428], [-2.002, 3.948, 8.43], [-6.051, 4.004, 8.64], [-6.001, 7.956, 8.692], [0.039, 8.082, 9.866], [-0.111, 3.309, 9.882], [-0.132, 0.569, 9.923], [-3.933, 4.249, 9.947], [-3.886, 8.07, 10.095], [-1.688, 6.359, 10.992], [-3.231, 2.247, 12.039], [2.725, 7.098, 12.069], [-0.116, 4.425, 12.196], [-5.862, 5.575, 12.208], [-2.297, 10.46, 12.252], [-0.439, 1.784, 12.178], [-3.381, 5.04, 12.248], [0.072, 7.629, 12.33], [-5.446, 8.426, 12.367], [-2.798, 7.957, 12.354], [-1.488, 6.214, 13.561], [-7.503, 4.196, 13.642], [-4.701, 3.777, 13.648], [-1.019, 8.99, 13.689], [-4.252, 6.69, 13.677], [-1.846, 3.436, 13.72], [-4.004, 9.465, 13.692], [1.775, 8.671, 13.721], [1.282, 5.824, 13.737], [0.968, 2.987, 13.802], [-5.869, 5.411, 15.05], [-3.449, 2.233, 15.069], [-0.279, 4.637, 15.065], [2.904, 7.06, 15.089], [-3.067, 5.023, 15.069], [-2.282, 10.634, 15.099], [-0.656, 1.817, 15.104], [0.114, 7.446, 15.132], [-2.665, 7.824, 15.096], [-5.491, 8.257, 15.149], [0.92, 3.015, 16.525], [-7.48, 4.224, 16.493], [-3.868, 9.441, 16.489], [-4.279, 6.627, 16.481], [-1.883, 3.418, 16.51], [1.745, 8.634, 16.537], [1.333, 5.829, 16.525], [-4.678, 3.819, 16.481], [-1.063, 9.033, 16.498], [-1.472, 6.225, 16.466], [-0.265, 4.626, 17.904], [-0.668, 1.813, 17.924], [2.927, 7.029, 17.918], [-5.486, 8.238, 17.908], [-3.066, 5.024, 17.888], [-3.47, 2.228, 17.911], [0.128, 7.443, 17.938], [-5.884, 5.417, 17.874], [-2.276, 10.64, 17.905], [-2.67, 7.84, 17.887], [-1.466, 6.21, 19.293], [-1.878, 3.407, 19.319], [1.737, 8.634, 19.393], [1.344, 5.841, 19.327], [-4.278, 6.627, 19.304], [-4.684, 3.812, 19.294], [-1.056, 9.018, 19.318], [0.928, 3.04, 19.307], [-7.495, 4.24, 19.313], [-3.868, 9.443, 19.301]]}}], "notes_on_the_results": {"notes": ["in cells 1 and 2 the two interfaces together are rich in the semiconductor's anions, as the search could choose among a face's endings and add atoms; a real contact with fewer to draw on could have another barrier", "the search could add or remove atoms at the chemical potentials given, as if from a reservoir, and the interface energy includes what that gained; had the two crystals been their only source, with pure elements left over, the same cells would give 1.85 J/m², or less if those elements reacted in turn", "the calculated gap is 0.2 to 0.4 eV narrower than the measured one"]}, "run_times": ["structure search with the learned potential PET-MAD, 6 runs (97 to 167 atoms): 602 to 1,027 s each on 16 vCPUs (AMD EPYC).", "r²SCAN relaxation in our DFT code, 2 runs (141 to 167 atoms): 318 to 518 s each on 16 vCPUs (AMD EPYC, Intel Xeon).", "r²SCAN single point in our DFT code (141 atoms): 887 s on 16 vCPUs (AMD EPYC).", "r²SCAN single point in our DFT code (167 atoms): 225 s on 60 vCPUs (AMD EPYC)."]}